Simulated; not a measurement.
{"formula": "ScGeNbO6", "space_group": "P4_2nm", "property": "electronic permittivity and Born charges", "method": {"name": "HSE06 perturbation theory, with the ions held, on the structure from r²SCAN", "program": "dft", "known_error": "In our tests of HSE06 on 19 crystals without moments, the electronic permittivity was typically 2% from the measured one, and at worst 35% too low."}, "notes": ["The indices and the reflectance, at normal incidence, hold well below the gap and above the vibrations, and the polarisability is by Clausius and Mossotti's relation. A single permittivity is a mean over directions, and the single index and the reflectance follow from the mean electronic permittivity. The principal indices are listed lowest first, and the birefringence is their spread.", "Tensors have x along a and y in the plane of a and b, and a Born tensor is that of the atom at its site's listed position, with a row for each direction of the field. An element's sites are numbered in the structure's order.", "The structure's stability wasn't tested in HSE06.", "The remaining notes are on the crystal's structure and ground state.", "The gap in r²SCAN is typically 20 to 30% too narrow, by our tests."], "structure": {"cell": {"a": 4.654, "c": 9.133}, "sites": [["Sc", "2a", 0, 0, 0], ["Ge", "2a", 0, 0, 0.3301], ["Nb", "2a", 0, 0, 0.6676], ["O", "4c", 0.1835, 0.1835, 0.4888], ["O", "4c", 0.1957, 0.1957, 0.1779], ["O", "4c", 0.2078, 0.2078, 0.8186]], "relaxed_in": "r²SCAN", "starting_structure": "a calculated one from the Alexandria database"}, "values": {"electronic_permittivity": 4.54, "refractive_index": 2.13, "principal_refractive_indices": [2.094, 2.094, 2.202], "birefringence": 0.107, "reflectance_below_the_gap": 0.13, "electronic_polarisability_Å3_per_formula_unit": 12.8, "electronic_permittivity_tensor": [[4.39, 0, 0], [0, 4.39, 0], [0, 0, 4.85]], "born_charges_e": [{"site": "Sc", "mean": 4.12, "tensor": [[3.93, -0.53, 0], [-0.53, 3.93, 0], [0, 0, 4.48]]}, {"site": "Ge", "mean": 4.81, "tensor": [[4.72, -0.63, 0], [-0.63, 4.72, 0], [0, 0, 4.98]]}, {"site": "Nb", "mean": 6.82, "tensor": [[6.59, -0.66, 0], [-0.66, 6.59, 0], [0, 0, 7.28]]}, {"site": "O1", "mean": -2.58, "tensor": [[-2.29, -0.91, 0.48], [-0.91, -2.29, 0.48], [0.36, 0.36, -3.18]]}, {"site": "O2", "mean": -2.69, "tensor": [[-2.93, -1.53, 0.09], [-1.53, -2.93, 0.09], [-0.08, -0.08, -2.2]]}, {"site": "O3", "mean": -2.6, "tensor": [[-2.4, -1.09, -0.66], [-1.09, -2.4, -0.66], [-0.64, -0.64, -2.99]]}]}, "ground_state": {"method": "r²SCAN", "program": "dft", "energy_above_hull_meV_per_atom": 64, "magnetic_order": "none"}, "run_times": {"this_property": ["HSE06 single point (18 atoms, 32 k-points): 30 s on 16 vCPUs (Intel Xeon).", "HSE06 DFPT permittivity and Born charges with their ground state (18 atoms, 32 k-points, further k-points of its own for the field's response): 98 s on 16 vCPUs (Intel Xeon).", "Together these used 34 vCPU-minutes."]}}